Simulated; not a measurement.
{"formula": "Al2O3", "space_group": "P2_1/c", "property": "band gap", "method": {"name": "HSE06, without phonons or spin–orbit coupling, but for the values that name the coupling", "program": "dft"}, "structure": {"cell": {"a": 5.343, "b": 8.266, "c": 5.421, "beta": 118.4}, "sites": [["Al", "4e", 0.0345, 0.156, 0.2396], ["Al", "4e", 0.4482, 0.0429, 0.7323], ["O", "4e", 0.1796, 0.2048, 0.5999], ["O", "4e", 0.25, 0.5196, 0.8281], ["O", "4e", 0.3256, 0.6094, 0.3939]], "relaxed_in": "r²SCAN", "starting_structure": "a calculated one from the Alexandria database"}, "values": {"band_gap_eV": 6.37, "gap_type": "direct", "valence_top_at": "Γ", "conduction_bottom_at": "Γ", "least_direct_gap_eV": 6.37, "band_gap_with_spin_orbit_eV": 6.37}, "measured": ["Measured on Al2O3 (phase not stated): band gap 8.8 eV (approximate).", "Measured on Al2O3 (hR10, R-3c): band gap 8.7 eV (ceramic, >99% purity).", "Measured on Al2O3 (α, R-3c): band gap 8.8 eV (300 K).", "Measured on Al2O3 (R-3c): band gap 8.8 eV.", "Measured on Al2O3 (phase not stated): band gap 8.9 eV.", "Measured on Al2O3 (α, R-3c): band gap 8.8 eV (direct)."], "ground_state": {"method": "r²SCAN", "program": "dft", "energy_above_hull_meV_per_atom": 109, "band_gap_eV": 5.33, "magnetic_order": "none"}, "notes_on_the_results": {"notes": ["Spin–orbit coupling doesn't change the gap in r²SCAN on this structure, and so is taken not to change HSE06's.", "The remaining notes are on the crystal's structure and ground state.", "The crystal lies 109 meV per atom above another structure of this formula, a measured one (COD 2300448) in space group R-3c."], "on_the_method": {"known_error": "In our tests on 19 crystals other than halides to which it gave over 6 eV, HSE06 missed the measured gap, mostly an edge of absorption, by 0.65 eV on average, and was usually too narrow."}}, "run_times": {"this_property": ["HSE06 single point with band energies (20 atoms, 24 k-points, bands at 4 k-points): 14 s on 16 vCPUs (Intel Xeon).", "r²SCAN+SOC single point with band energies (20 atoms, 48 k-points, with a search for the band edges over many further k-points): 11 s on 16 vCPUs (Intel Xeon).", "Together these used 6.7 vCPU-minutes.", "Of these, the runs added for a study of the band edges with spin–orbit coupling (methods run: r²SCAN+SOC) used 2.9 vCPU-minutes.", "A calculation may also rest on runs that weren't added for it."]}}